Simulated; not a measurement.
{"formula": "Fe3AuN", "space_group": "Pm-3m", "property": "orbital make-up of the electronic states", "method": {"name": "r²SCAN, with Löwdin's projections of the states", "program": "our DFT code", "known_error": "In our tests on 61 crystals, our DFT code and VASP agreed within 0.05 eV on a centre and 1 point on a share nine times in ten, but another choice of orbitals often changes a share by 10 to 60% of itself, and typically moves a centre by 0.1 eV, or by 0.3 for an early metal's d and 0.7 for a metal's p."}, "notes": ["Our DFT code projects the states on free atoms' orbitals, made orthogonal by Löwdin's method, and our own script averages over energy, so counts and shares are approximate.", "A shell's centre is the mean energy of the middle 80% of its filled states, over all its element's atoms, and its marks are the means around their 10% and 90% points. Its count includes its share of the bonds, so a formally empty shell has one too.", "What a shell has below the lowest energy that is counted, as in the 2s bands of N, O and F, is left out, so its count can be short.", "Energies are from the Fermi level, and states are counted down to −12 eV. A shell may have gaps between its marks, so its centre is a mean and needn't be a level. Weight in a distant band can pull a mark far out, and the centre too.", "Densities of states are of both spins, and are converged to about 5%, except beside narrow peaks and in dips. Those at the Fermi level are averaged over about 0.1 eV, so beside a steep edge they take in its tail.", "The rest of the states lies in shells that aren't named, such as most elements' outer s, or in no orbital, as between the atoms. Most metals' empty p shells aren't projected on, so their neighbours' counts and shares take in part of that weight.", "These states are calculated without spin–orbit coupling, which would split Au 5d.", "The remaining notes are on the crystal's structure and ground state.", "r²SCAN can give a metal moments that are too large, or that the real one lacks, and can choose the wrong order."], "values": {"filled_shells": {"Fe 3d": {"electrons_per_atom": 6.6, "centre_eV": -2.98, "lower_mark_eV": -6.1, "upper_mark_eV": -0.8}, "Au 5d": {"electrons_per_atom": 9.7, "centre_eV": -5.29, "lower_mark_eV": -6.4, "upper_mark_eV": -3.1}, "N 2p": {"electrons_per_atom": 4.4, "centre_eV": -6.54, "lower_mark_eV": -8.4, "upper_mark_eV": -2.6}}, "states_at_the_fermi_level_per_eV_per_atom": 0.48, "mean_states_per_eV_per_atom_in_ranges_from_the_fermi_level": {"−1.5 to 0 eV": 0.72, "−0.3 to 0 eV": 0.49, "0 to 0.3 eV": 0.64, "0 to 1.5 eV": 0.75}, "shares_at_the_fermi_level_percent": {"Fe 3d": 86, "N 2p": 3, "Au 5d": 3, "the rest": 8}, "states_at_the_fermi_level_per_eV_per_atom_of_its_element": {"Fe 3d": 0.69, "Au 5d": 0.065, "N 2p": 0.074}}, "structure": {"cell": {"a": 3.881}, "sites": [["Fe", "3c", 0, 0.5, 0.5], ["Au", "1a", 0, 0, 0], ["N", "1b", 0.5, 0.5, 0.5]], "relaxed_in": "r²SCAN", "starting_structure": "a calculated one, made by putting other elements into a structure from the Materials Project or the Crystallography Open Database and relaxing it with the learned potential PET-OMat"}, "ground_state": {"method": "r²SCAN", "program": "our DFT code", "energy_above_hull_meV_per_atom": 0, "magnetic_order": "ferromagnetic"}, "notes_on_the_results": {"notes": ["Within 1.5 eV of the Fermi level the density of states, per eV and atom and averaged over about 0.1 eV, is highest (1.45) at the upper end of that range. Within 1.5 eV of the Fermi level it is lowest (0.43) at −0.05 eV."]}, "run_times": {"this_property": ["Our DFT code, r²SCAN single point with density of states (5 atoms, 9×9×9 k-mesh, 17×17×17 k-mesh for the density of states, spin-polarised): 24 s on 4 vCPUs (AMD EPYC)."]}}